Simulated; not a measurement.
{"formula": "BaAu2GaGe", "space_group": "P4/nmm", "property": "Mössbauer parameters", "of": {"nucleus": "197Au"}, "method": {"name": "r²SCAN", "program": "dft", "known_error": "Those of linear gold(I) were 11 to 38% too small, and those of square-planar gold(III) up to 1.9 mm/s off, most of all where the measured one is near zero."}, "notes": ["Spin–orbit coupling is left out, which can move the gradients at and beside Au. In our tests it moved some heavy elements' by next to nothing, and Bi's in Bi₂Se₃ by over half.", "The line was fitted to shifts from −1.47 to +2.45 mm/s, so one outside that range may be further off."], "caution": "Some of these results are doubtful; see the notes after them.", "values": {"sites": {"Au1": {"isomer_shift_mm_per_s": null, "quadrupole_splitting_mm_per_s": 2.28, "Vzz_1e21_V_per_m2": 21.5, "asymmetry": 0, "Vzz_axis": "along c"}, "Au2": {"isomer_shift_mm_per_s": null, "quadrupole_splitting_mm_per_s": 0.18}}}, "structure": {"origin_choice": 2, "cell": {"a": 4.738, "c": 10.193}, "sites": [["Ba", "2c", 0.25, 0.25, 0.2554], ["Au", "2a", 0.75, 0.25, 0], ["Au", "2c", 0.25, 0.25, 0.6248], ["Ga", "2c", 0.25, 0.25, 0.8853], ["Ge", "2b", 0.75, 0.25, 0.5]], "relaxed_in": "r²SCAN", "starting_structure": "a calculated one from the Open Quantum Materials Database"}, "ground_state": {"method": "r²SCAN", "program": "dft", "energy_above_hull_meV_per_atom": 16, "magnetic_order": "none"}, "notes_on_the_results": {"notes": ["The parameters are for atoms at rest. Velocities are for the γ ray of 77.3 keV. The splitting has the sign of eQVzz, for the ground level's tabulated quadrupole moment Q of +547 mb (Stone, IAEA, INDC(NDS)-0833, 2021). A site's number counts its element's sites in the structure's order.", "At Au1 the isomer shift comes out as +4.44 mm/s.", "At Au2 the isomer shift comes out as +3.56 mm/s.", "At Au2, a coarser mesh of k-points changes the quadrupole splitting by 0.06 mm/s.", "So its gradient, in 10²¹ V/m², isn't given as a value: Vzz = +1.68 along c (towards a neighbouring Ga) and η = 0.", "By Löwdin's projections in the DFT code, Au1's d orbitals hold 9.62 electrons, and dxy + dx²−y² − (dxz + dyz)/2 − dz² is −0.03, with z along the axis of Vzz; Au2's d orbitals hold 9.55 electrons, and dxy + dx²−y² − (dxz + dyz)/2 − dz² is −0.03, with z along the axis of Vzz. These counts move charge from anions to cations, so they compare only between sites with like neighbours, and to about 0.03 electron. A positive imbalance makes Vzz more positive, but uneven p orbitals, which aren't counted, often outweigh it.", "The isomer shift is against a source in Pt, from the density at the nucleus by a straight line that is fitted to the measured shifts of 12 sites. It misses those by nearly a fifth of their range, so the shift isn't given as a value."]}, "run_times": {"this_property": ["r²SCAN single point with electric field gradients (10 atoms, 1,728 k-points): 47 s on 4 vCPUs (Intel Xeon).", "r²SCAN single point with electric field gradients on a coarser k-mesh as a check (10 atoms, 784 k-points): 70 s on 4 vCPUs (Intel Xeon).", "r²SCAN single point (10 atoms, 384 k-points): 41 s on 4 vCPUs (AMD EPYC).", "Together these used 11 vCPU-minutes."]}}